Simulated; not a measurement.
{"formula": "SrZn2Br6", "space_group": "C2/c", "property": "orbital make-up of the electronic states", "method": {"name": "r²SCAN+rVV10, with Löwdin's projections of the states", "program": "our DFT code", "known_error": "In our tests on 61 crystals, our DFT code and VASP agreed within 0.05 eV on a centre and 1 point on a share nine times in ten, but another choice of orbitals often changes a share by 10 to 60% of itself, and typically moves a centre by 0.1 eV, or by 0.3 for an early metal's d and 0.7 for a metal's p."}, "notes": ["Our DFT code projects the states on free atoms' orbitals, made orthogonal by Löwdin's method, and our own script averages over energy, so counts and shares are approximate.", "A shell's centre is the mean energy of the middle 80% of its filled states, over all its element's atoms, and its marks are the means around their 10% and 90% points. Its count includes its share of the bonds, so a formally empty shell has one too.", "In our tests against measurement (in arXiv:1505.05245 and arXiv:2007.11150), r²SCAN put the d states of Zn and Cd 1.6 to 3.2 eV too high.", "Energies are from the valence-band top, and states are counted down to −17 eV. A shell may have gaps between its marks, so its centre is a mean and needn't be a level. Weight in a distant band can pull a mark far out, and the centre too.", "The shares of the highest filled and the lowest empty state are means over any states that are degenerate with them. Those within 0.3 eV can differ, since a flatter band nearby can outweigh that state.", "The empty d shell of Sr is projected on for the shares, and not for the counts.", "The d shell of Sr is wide enough to take in part of the neighbours' states, so its weight in the filled states can be too high.", "These states are calculated without spin–orbit coupling, which would split Br 4p.", "The remaining notes are on the crystal's structure and ground state.", "The gap of a halide in r²SCAN+rVV10 is typically 25 to 35% too narrow, by our tests."], "caution": "Some of these results are doubtful; see the notes after them.", "values": {"filled_shells": {"Zn 3d": {"electrons_per_atom": 10.0, "centre_eV": -5.5, "lower_mark_eV": -5.7, "upper_mark_eV": -4.9}, "Br 4p": {"electrons_per_atom": 5.7, "centre_eV": -1.43, "lower_mark_eV": -3.4, "upper_mark_eV": -0.3}}, "shares_within_0.3_eV_of_the_valence_band_top_percent": {"Br 4p": 96, "Zn 3d": 2, "Sr 4d": 1, "the rest": 1}, "shares_within_0.3_eV_of_the_conduction_band_bottom_percent": {"Br 4p": 16, "Sr 4d": 4, "the rest": 80}, "shares_of_the_highest_filled_state_percent": {"Br 4p": 97, "Zn 3d": 2, "Sr 4d": 1, "the rest": 1}, "shares_of_the_lowest_empty_state_percent": {"Br 4p": 14, "Sr 4d": 3, "the rest": 84}}, "structure": {"cell": {"a": 13.556, "b": 12.402, "c": 6.963, "beta": 102.84}, "sites": [["Sr", "4e", 0, 0.1258, 0.25], ["Zn", "8f", 0.1918, 0.4269, 0.2776], ["Br", "8f", 0.1228, 0.0762, 0.6623], ["Br", "8f", 0.1299, 0.2743, 0.0819], ["Br", "8f", 0.1385, 0.4118, 0.5857]], "relaxed_in": "r²SCAN+rVV10", "starting_structure": "a calculated one from the Alexandria database"}, "ground_state": {"method": "r²SCAN+rVV10", "program": "our DFT code", "energy_above_hull_meV_per_atom": 47, "magnetic_order": "none"}, "notes_on_the_results": {"notes": ["The rest of the states lies in shells that aren't named, such as most elements' outer s, or in no orbital, as between the atoms. At the conduction-band bottom it is so large that the named shells are a poor description. Most metals' empty p shells aren't projected on, so their neighbours' counts and shares take in part of that weight."]}, "run_times": {"this_property": ["Our DFT code, r²SCAN+rVV10 single point with density of states, 2 runs (18 atoms, 36 k-points, 288-point k-mesh for the density of states): 54 to 75 s each on 16 vCPUs (Intel Xeon).", "Of these, the runs added for the analysis of the shells (methods run: r²SCAN+rVV10) used 20 vCPU-minutes.", "Of these, the runs added for the analysis of the band edges (methods run: r²SCAN+rVV10) used 14 vCPU-minutes.", "A calculation may also rest on runs that weren't added for it."]}}